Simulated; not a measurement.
{"formula": "Ag2SnSbS4", "space_group": "Pmn2_1", "property": "electric field gradients and quadrupole couplings", "method": {"name": "r²SCAN+rVV10", "program": "dft", "known_error": "In our tests on 74 crystals, 83 quadrupole couplings of various elements lay typically 10% from the measured ones, and within 25% four times in five, though small ones can be far off."}, "notes": ["The gradients are for atoms at rest. Vzz is the tensor's principal value of largest size. A coupling is the size of eQVzz/h, for the isotope's tabulated quadrupole moment Q (Stone, IAEA, INDC(NDS)-0833, 2021). A site's number counts its element's sites in the structure's order.", "Spin–orbit coupling is left out, which can move the gradients at and beside Sn and Sb. In our tests it moved some heavy elements' by next to nothing, and Bi's in Bi₂Se₃ by over half."], "caution": "Some of these results are doubtful; see the notes after them.", "values": {"sites": {"Ag": {"Vzz_1e21_V_per_m2": 1.07, "asymmetry": 0.42}, "Sn": {"Vzz_1e21_V_per_m2": -7.24, "asymmetry": 0.21}, "Sb": {"Vzz_1e21_V_per_m2": 8.25, "asymmetry": 0.75, "Vzz_axis": "at 42° to its shortest bond (to S)", "isotope": "121Sb", "quadrupole_coupling_size_MHz": 108, "highest_NQR_line_MHz": 29.8}, "S1": {"Vzz_1e21_V_per_m2": -7.64, "asymmetry": 0.77, "isotope": "33S", "quadrupole_coupling_size_MHz": 12.8, "highest_NQR_line_MHz": 7.02}, "S2": {"Vzz_1e21_V_per_m2": -7.58, "asymmetry": 0.77, "isotope": "33S", "quadrupole_coupling_size_MHz": 12.7, "highest_NQR_line_MHz": 6.96}, "S3": {"Vzz_1e21_V_per_m2": 8.46, "asymmetry": 0.05, "isotope": "33S", "quadrupole_coupling_size_MHz": 14.2, "highest_NQR_line_MHz": 7.1}}}, "structure": {"cell": {"a": 10.796, "b": 5.54, "c": 5.574}, "sites": [["Ag", "4b", 0.2503, 0.2387, 0], ["Sn", "2a", 0, 0.259, 0.5183], ["Sb", "2a", 0, 0.742, 0.0093], ["S", "2a", 0, 0.2881, 0.0314], ["S", "2a", 0, 0.7591, 0.5586], ["S", "4b", 0.2507, 0.2517, 0.5168]], "relaxed_in": "r²SCAN+rVV10", "starting_structure": "a calculated one from the Alexandria database"}, "ground_state": {"method": "r²SCAN+rVV10", "program": "dft", "energy_above_hull_meV_per_atom": 93, "magnetic_order": "none"}, "notes_on_the_results": {"notes": ["By Löwdin's projections, Sb's p orbital along the axis of Vzz holds 0.75 electrons, and the two across it 0.84 each on average. These counts move charge from anions to cations, so they compare only between sites with like neighbours, and to about 0.03 electron. In our tests an imbalance of under 0.2 electron followed the gradient poorly.", "At Ag, Sn, S1, S2 and S3, a coarser mesh of k-points may change the gradient by up to a quarter, or by 0.04 × 10²¹ V/m² where it is small.", "The remaining notes are on the crystal's structure and ground state.", "The crystal's relaxation moved far from the starting structure.", "Started from a learned potential's guess instead, DFT relaxes the crystal into another form, with space group Pmn2_1 and 22.80 Å³ per atom, which is 4 meV per atom lower."]}, "run_times": {"this_property": ["r²SCAN+rVV10 single point with electric field gradients, 2 runs (16 atoms): 20 s (294 k-points) and 30 s (576 k-points) on 16 vCPUs.", "r²SCAN+rVV10 single point (16 atoms, 294 k-points): 30 s on 16 vCPUs (AMD EPYC).", "Together these used 21 vCPU-minutes."]}}